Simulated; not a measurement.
{"formula": "FeSi4P4", "space_group": "P1", "property": "point defect", "of": {"defect": "interstitial H"}, "method": {"name": "HSE06 supercell at one k-point, with the atoms held where r²SCAN left them after a search in PBEsol, and corrected for its size", "program": "VASP 6.6.1, with our DFT code for the band gap and the permittivities, and pydefect 0.10.1 for the correction", "known_error": "Hydrogen's levels were 0.09 eV from measured ones on average in eight semiconductors."}, "notes": ["Charges from +1 to −1 were calculated, in a supercell of 63 atoms whose images lie 9.5 Å apart. There, at one mean-value k-point, away from Γ, VASP relaxed 14 defect structures with PBEsol, and then, with r²SCAN, the best at each charge that the defect held. A relaxation stops, often at its first step in the second functional, once it is predicted to gain under 4 meV more in the first or 8 meV in the second, and that gain is counted. One that runs out of steps may have up to 50 meV left. The size correction (after Kumagai and Oba) uses a static permittivity of 16.7 to 20.0 by axis.", "Only its likeliest places were calculated, so a lower one may have been missed. Only the nearest neighbours are listed, so longer bonds may be left out.", "HSE06 may make the gap of a non-magnetic compound of Fe far too wide, as it does pyrite's by over 1 eV, so levels may lie nearer one edge or both than is given.", "The remaining notes are on the crystal's structure and ground state.", "The gap in r²SCAN is typically 20 to 30% too narrow, by our tests."], "structure": {"cell": {"a": 4.873, "b": 5.545, "c": 6.06, "alpha": 85.34, "beta": 68.37, "gamma": 70.39}, "sites": [["Fe", "1a", 0, 0, 0], ["Si", "1a", 0.2385, 0.3382, 0.431], ["Si", "1a", 0.3458, 0.5999, 0.8853], ["Si", "1a", 0.681, 0.7771, 0.2165], ["Si", "1a", 0.8473, 0.9715, 0.6973], ["P", "1a", 0.1568, 0.0112, 0.3092], ["P", "1a", 0.3296, 0.2194, 0.7686], ["P", "1a", 0.6341, 0.3998, 0.1177], ["P", "1a", 0.7637, 0.6423, 0.5646]], "relaxed_in": "r²SCAN", "starting_structure": "a calculated one from the Materials Project"}, "values": {"host_band_gap_eV": 1.87}, "ground_state": {"method": "r²SCAN", "program": "our DFT code", "energy_above_hull_meV_per_atom": 0, "magnetic_order": "none"}, "notes_on_the_results": {"notes": ["VASP then ran HSE06 on three of the defect's structures and on the perfect cell, with the atoms held. Those are the states that were stable in r²SCAN or might become so, and the hybrid hasn't tested any other charge. The valence-band top is the perfect cell's highest level, moved by r²SCAN's step from its k-point to the true top, and the gap of 1.9 eV is HSE06's by our DFT code.", "As the Fermi level rises through the gap, the defect's charge goes from +1 to −1. (+1/−1) lies 1.53 eV above the valence-band top and 0.34 eV below the conduction-band bottom. It takes more than one electron at once (negative U), and there the charge 0 lies 0.29 eV higher by a hydrogen-like estimate.", "Counting from the valence-band top, the study from r²SCAN's energies, in the same gap, has (+1/−1) at 1.57 eV.", "At a charge of +1, it has 1 Fe at 1.49 Å and 1 Si at 1.81 Å. At a charge of −1, it has 3 Si at 1.63 to 1.96 Å."]}, "run_times": {"this_property": ["Our DFT code, r²SCAN single point (9 atoms, 75 k-points): 10 s on 4 vCPUs (Intel Xeon 6975P-C).", "Our DFT code, HSE06 single point with band energies (9 atoms, 120 k-points, bands at 8 k-points): 3.6 min on 16 vCPUs (AMD EPYC).", "Our DFT code, r²SCAN single point with band energies (9 atoms, 150 k-points, bands at 4 k-points): 14 s on 4 vCPUs (Intel Xeon 6975P-C).", "Our DFT code, r²SCAN DFPT Γ-point phonons, permittivity and Born charges with their ground state (9 atoms, 120 k-points, further k-points of its own for the field's response): 60 s on 16 vCPUs (AMD EPYC).", "pydefect, finite-size charge corrections, 16 runs: 1 to 2 s each on 4 vCPUs (AMD EPYC), summing to 19 s.", "Its runs, timed or not, include those on the perfect crystal, and the semilocal search for the defect's structures."]}}